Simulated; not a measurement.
{"step": "C2H2* + O* → CHC* + OH*", "face": "Ir(100)", "about": "Part of a network of reactions for the thermal atomic layer deposition of Ir on itself. The slab was cut from the crystal at rev-vdW-DF2's lattice (a = 3.859 Å), and is 7.7 Å thick, with its lowest 60% of atoms held. In rev-vdW-DF2 its surface energy is 22% above that of the lowest face that was tried, (111). In rev-vdW-DF2's tests of this slab with Cl, CO and an adatom, a finer k-mesh than the energies' moved an energy of adsorption by up to 0.009 eV (0.5%), a wider cell (where the site was the same) by 0.02 eV (0.9%), and more held layers by 0.06 eV (3.3%), where the percentages are of those energies' mean size. This face is as it was cut. A real clean Ir(100) takes on a denser, nearly hexagonal top layer, which many adsorbates undo, and which wasn't calculated.", "method": "Plane-wave PAW DFT in our DFT code. rev-vdW-DF2 made the structures and vibrations, from starts that learned potentials proposed, and r²SCAN+rVV10, optB88-vdW and RPBE are single points on those structures. optB88-vdW is close kin to rev-vdW-DF2, so their agreement shows little, and RPBE has no dispersion, so it binds large fragments too weakly. A star marks what is adsorbed. Each fragment is alone in its cell on a clean face, where a film that grows is crowded and rough. Energies are electronic, with no zero-point energy unless they say so. The slab is Ir80, with its lowest 48 atoms held, in a cell of 1.19 nm² by 22.5 Å, with a dipole correction. Its k-mesh is 2×2 shifted for structures and 3×3 shifted for energies, which are extrapolated from a Gaussian smearing of 0.2 eV. Each energy had a search for lower electronic states. rev-vdW-DF2's also tested for a magnet, and the other methods have spin only where it found one. Wavenumbers are with the slab held still, so by the reduced mass the stretch of a bond to one of its atoms is too low, by up to about half where that atom is much the lighter. Reactants and products are each at their lowest found, and apart, from runs that aren't among those timed here. Atoms count as bonded within 1.22 times the sum of their covalent radii plus 0.1 Å, and hollows of different stacking aren't told apart.", "search": "The learned potential PET-MAD began 18 scans and 40 guesses with the bonds half made, and refined the lowest, which it also tried at 24 other places. Another learned potential climbed from 32 copies of the lowest tops. DFT tried 3 of the lowest paths, and a lower one may exist. Moves between sites and conformers are taken to be faster than the step. One calculator jumped between all these structures, which is the likely cause of any warning on its trajectory's energy.", "known_errors": ["Against 15 barriers of small molecules on Ru, Rh, Ir and NiAl, derived from measurements (three are those of functionals that match molecular beams, one of them RPBE), the mean absolute error was 0.41 eV (46% of the mean size) in rev-vdW-DF2, 0.50 (55%) in r²SCAN+rVV10, 0.35 (39%) in optB88-vdW and 0.16 (18%) in RPBE. On average rev-vdW-DF2 put the 7 from the gas 0.56 eV (77%) too low, the 5 splittings on the surface 0.29 eV (31%) too low and the 3 recombinations 0.28 eV (22%) too high. In rev-vdW-DF2, 29 differences between them of over 0.2 eV (0.87 on average) were 58% off, and 86% had the right sign. So rev-vdW-DF2 missed our pass mark (0.2 eV and 25%, with differences under 50% off and 85% right in sign). RPBE met it. Trends between faces are barely tested. No measured case had a halogen, a precursor or a large ligand, or was on Mo or a silicide.", "A random 162 steps were searched again on PET-MAD alone, about three times as hard and from another seed. In rev-vdW-DF2 its top was over 0.1 eV lower (about 14% of a typical barrier) in 24, and that much higher in 11. Only 10 of the lower ones were converged saddles that lead to the products, and those were at most 0.5 eV lower.", "As a test of the program alone, VASP made r²SCAN+rVV10 single points on the same structures for 1099 steps of smaller fragments without spin. Its barriers differed from our DFT code's by a mean 0.004 eV (0.6% of their mean size), and by at most 0.03."], "outcome": "The top is a saddle that was converged on DFT's forces, with a negative curvature along its mode. DFT relaxations from its two sides gave the structures before and after it. Those could stop at 0.05 eV/Å, so either may be a shelf and no true minimum.", "top_above_the_reactants_eV": {"rev-vdW-DF2": 1.32, "r²SCAN+rVV10": 1.34, "optB88-vdW": 1.37, "RPBE": 1.39, "range": "0.07 eV, 5% of their mean size (0.05 eV without RPBE)"}, "reaction_energy_eV": {"rev-vdW-DF2": 0.18, "r²SCAN+rVV10": 0.09, "optB88-vdW": 0.23, "RPBE": 0.19, "range": "0.14 eV, 81% of their mean size (0.14 eV without RPBE)", "signs": "agree"}, "rates": {"about": "By transition-state theory, at kT/h over the highest in free energy of the top and the two sides, with no tunnelling, diffusion or count of equivalent paths. Where two fragments meet, a constant is per site, and is to be multiplied by both coverages. The adsorbate's atoms vibrate harmonically on a rigid slab, with imaginary modes and those under 50 cm⁻¹ raised to that, which understates the entropy of what is loosely bound.", "°C": [200, 300, 400], "forward": {"rev-vdW-DF2_zero_point_change_to_the_top_eV": -0.13, "rev-vdW-DF2_prefactor_over_the_top_at_300_°C_per_s": "5.7e+12", "log10_rate_constant_per_s": {"rev-vdW-DF2": [0.0, 2.3, 3.9], "r²SCAN+rVV10": [-0.2, 2.1, 3.7], "optB88-vdW": [-0.5, 1.9, 3.5], "RPBE": [-0.7, 1.7, 3.4], "range": [0.7, 0.6, 0.5], "range_without_RPBE": [0.5, 0.4, 0.4]}}, "backward": {"rev-vdW-DF2_zero_point_change_to_the_top_eV": -0.13, "rev-vdW-DF2_prefactor_over_the_top_at_300_°C_per_s": "3.2e+12", "log10_rate_constant_per_s": {"rev-vdW-DF2": [1.7, 3.6, 4.9], "r²SCAN+rVV10": [0.5, 2.6, 4.1], "optB88-vdW": [1.7, 3.6, 4.9], "RPBE": [1.1, 3.1, 4.5], "range": [1.2, 1.0, 0.8], "range_without_RPBE": [1.2, 1.0, 0.8]}}}, "in_rev-vdW-DF2": {"apart": {"C2H2*": "C to 2 Ir (×2)", "O*": "O to 2 Ir", "CHC*": "C to 2 Ir (×2)", "OH*": "O to 2 Ir"}, "along_the_path": {"before": {"eV_against_the_top_on_the_structures_mesh": -1.11, "parting_C1–H2_Å": 1.1, "forming_H2–O5_Å": 2.88, "bonded": "C to 2 Ir (×2); O to 2 Ir"}, "top": {"eV_against_the_top_on_the_structures_mesh": 0.0, "parting_C1–H2_Å": 1.39, "forming_H2–O5_Å": 1.3, "bonded": "C to 2 Ir (×2); O to 2 Ir"}, "after": {"eV_against_the_top_on_the_structures_mesh": -1.13, "parting_C1–H2_Å": 3.35, "forming_H2–O5_Å": 0.98, "bonded": "C to 2 Ir (×2); O to 2 Ir"}}, "at_the_top": {"bonds_to_the_slab_Å": {"C1–Ir(s)": [1.97, 2.1], "C3–Ir(s)": [2.11, 2.15], "O5–Ir(s)": [2.02, 2.03]}, "own_bonds_Å": {"C1–H2": 1.39, "C1–C3": 1.42, "C3–H4": 1.1}, "bader_charge_e": -0.99, "bader_charges_e": {"C1": -0.42, "H2": 0.4, "C3": -0.23, "H4": 0.1, "O5": -0.83}, "work_function_eV": {"clean": 5.81, "with_it": 5.63}, "d_band_centre_of_the_bonded_atoms_when_clean_eV": -2.02, "largest_move_of_a_slab_atom_Å": 0.15, "wavenumbers_cm-1": "1622i 265 284 361 392 464 499 517 571 771 1027 1140 1178 1278 3015", "structure_Å": "C1 0.00 0.00 1.43; H2 1.34 -0.01 1.78; C3 -1.05 -0.93 1.63; H4 -1.19 -1.48 2.57; O5 2.62 -0.03 1.51; Ir(s) 0.25 -1.55 0.04; Ir(s) 0.18 1.41 0.06; Ir(s) -2.45 -1.36 0.11; Ir(s) 2.96 -1.45 0.09; Ir(s) 2.96 1.37 0.10"}}, "run_times": ["a search for a fragment's poses with the learned potential PET-MAD (84 atoms): 252 s on 16 vCPUs (Intel Xeon).", "a search for a step's saddles with the learned potential PET-MAD (85 atoms): 882 s on 16 vCPUs (Intel Xeon).", "rev-vdW-DF2 search for a saddle and its ends in our DFT code, with the learned potential PET-MAD choosing the steps, 2 runs (85 atoms): 736 to 939 s each on 16 vCPUs (AMD EPYC, Intel Xeon).", "rev-vdW-DF2 relaxation of a slab in our DFT code (80 atoms): 58 s on 16 vCPUs (Intel Xeon).", "rev-vdW-DF2 single point on a slab in our DFT code, with a search for lower electronic states, 3 runs (80 to 85 atoms): 42 to 547 s each on 16 vCPUs (AMD EPYC, Intel Xeon).", "r²SCAN+rVV10 single point on a slab in our DFT code, with a search for lower electronic states, 2 runs (80 to 85 atoms): 184 to 292 s each on 16 vCPUs (AMD EPYC).", "optB88-vdW single point on a slab in our DFT code, with a search for lower electronic states, 2 runs (80 to 85 atoms): 78 to 99 s each on 16 vCPUs (AMD EPYC, Intel Xeon).", "RPBE single point on a slab in our DFT code, with a search for lower electronic states, 2 runs (80 to 85 atoms): 77 to 84 s each on 16 vCPUs (Intel Xeon).", "searches for saddles and their ends with a learned potential, and not DFT (85 atoms): 7 s on one shared H100.", "rev-vdW-DF2 force constants of an adsorbate by finite differences in our DFT code (85 atoms): 782 s on 16 vCPUs (AMD EPYC)."]}